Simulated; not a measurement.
{"formula": "BaPd2As2", "space_group": "I4/mmm", "property": "relaxed structure and formation energy", "method": {"name": "r²SCAN", "program": "dft", "known_error": "On compounds other than oxides and halides in our tests, it missed measured formation enthalpies by 0.06 eV per atom and volumes by 1.6% on average. Its competing phases and elements may have used any of our builds. Put on one zero, their energies agreed within 0.13 meV per atom in nine of ten, but about one magnetic run in fifty ended in another state."}, "notes": ["A learned potential took the relaxation's first steps, and DFT finished it. No distortion of lower symmetry was looked for, except any that an order of spins or orbitals brings, so the crystal may be unstable against one.", "The hull is built from a list of measured and predicted phases of these elements, in the same method. Most of those were relaxed by a learned potential and then loosely by DFT, which in a few left the potential's cell as it was.", "In our tests the cohesive energies of 22 transition metals missed by 0.4 eV per atom on average, and a compound carries its elements' errors in proportion.", "The states at the Fermi level are averaged over about 0.1 eV.", "A label such as Pd1 counts that element's sites, in the structure's order.", "The formation energy is relative to bcc Ba, fcc Pd (ferromagnetic in r²SCAN, unlike the real metal; the moments lower that metal by about 10 meV per Pd atom) and black As (not its usual form).", "The relaxed crystal is itself among the listed phases, one from the Materials Project."], "structure": {"cell": {"a": 4.527, "c": 20.709}, "sites": [["Ba", "4e", 0, 0, 0.1239], ["Pd", "4c", 0, 0.5, 0], ["Pd", "4e", 0, 0, 0.3053], ["As", "4d", 0, 0.5, 0.25], ["As", "4e", 0, 0, 0.4334]], "relaxed_in": "r²SCAN", "before_relaxation": {"source": "a calculated one from the Materials Project", "space_group": "I4/mmm", "cell": {"a": 4.538, "c": 20.767}, "sites": [["Ba", "4e", 0, 0, 0.1237], ["Pd", "4c", 0, 0.5, 0], ["Pd", "4e", 0, 0, 0.3042], ["As", "4d", 0, 0.5, 0.25], ["As", "4e", 0, 0, 0.4338]]}}, "values": {"formation_energy_eV_per_atom": -0.852, "energy_above_hull_meV_per_atom": 0, "cohesive_energy_eV_per_atom": 4.05, "band_gap_eV": 0.0, "states_at_fermi_level_per_eV_per_atom": 0.4, "unenhanced_sommerfeld_coefficient_mJ_per_K2_per_mol_of_atoms": 0.93, "density_g_per_cm3": 7.82, "volume_Å3_per_atom": 21.22, "magnetic_order": "none", "dimensions_of_bonding": 3, "is_polar": false, "nearest_neighbours_Å": {"Pd–As": 2.54, "Ba–As": 3.41}, "neighbours": {"Ba": "8 As (4 at 3.41 and 4 at 3.46 Å) and 8 Pd (4 at 3.42 and 4 at 3.52 Å)", "Pd1": "4 As at 2.65 Å, 4 Pd at 3.20 Å and 4 Ba at 3.42 Å", "Pd2": "5 As (4 at 2.54 and 1 at 2.65 Å) [distorted PdAs₅ square pyramid]", "As1": "4 Pd at 2.54 Å and 4 Ba at 3.46 Å", "As2": "5 Pd at 2.65 Å, 1 As at 2.76 Å and 4 Ba at 3.41 Å"}, "lowest_mixture_of_other_formulas": [{"formula": "BaPd5As3", "space_group": "Cmcm", "share_of_atoms": 0.4, "formation_energy_eV_per_atom": -0.675, "structure_is_from": "Alexandria"}, {"formula": "BaPdAs2", "space_group": "Cmcm", "share_of_atoms": 0.356, "formation_energy_eV_per_atom": -0.924, "structure_is_from": "the Materials Project"}, {"formula": "Ba3Pd4As4", "space_group": "Pmmm", "share_of_atoms": 0.244, "formation_energy_eV_per_atom": -0.976, "structure_is_by_analogy": true}], "energy_above_that_mixture_meV_per_atom": -15}, "measured": ["Measured on BaPd2As2 (P4/mmm): Sommerfeld coefficient 0.958 mJ/(K² mol of atoms) (from 0.45 to 5 K, from the heat capacity, on a single crystal).", "Measured on BaPd2As2 (P4/mmm): band gap 0 eV (a metal, no gap)."], "notes_on_the_results": {"notes": ["Through its 8 As, Ba shares faces with 4 Ba and 5 Pd, edges with 4 Ba and 4 Pd, and corners with 4 Ba and 12 Pd. Through its 4 As, Pd1 shares edges with 4 Ba and 6 Pd, and corners with 8 Ba and 4 Pd (Pd–As–Pd 121°). Through its 5 As, Pd2 shares faces with 5 Ba, edges with 4 Pd, and corners with 4 Ba and 8 Pd (Pd–As–Pd 121 to 126°).", "Another structure of this formula, one from the Materials Project in space group P4/mmm, lies 3 meV per atom above the crystal, which counts as a tie, and its volume is about 6% larger.", "No lower state came from starting with parallel spins."]}, "run_times": {"relaxation_and_ground_state": ["r²SCAN single point, 5 runs (10 atoms): from 8 s (144 k-points, light settings) to 18 s (512 k-points) on 4 vCPUs (AMD EPYC), summing to 68 s.", "r²SCAN relaxation, 2 runs (10 atoms): 7 s (243 k-points, 5 steps) and 13 s (512 k-points, 4 steps) on 16 vCPUs (AMD EPYC).", "r²SCAN single point with band energies (10 atoms, 243 k-points, bands at 127 k-points): 11 s on 16 vCPUs (AMD EPYC).", "Together these used 13 vCPU-minutes."]}}